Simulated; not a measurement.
{"formula": "Cs2SnI6", "space_group": "Fm-3m", "property": "relaxed structure and ground state", "method": {"name": "vdW-DF-cx", "program": "VASP 6.6.1", "in_general": "The crystal is relaxed with density functional theory in VASP, a plane-wave PAW code, using vdW-DF-cx, a nonlocal van der Waals functional, with spin. DFT starts from a learned potential's guess (PET-MAD or PET-OMat) where that lies near the starting structure, and from the starting structure too where the guess goes far. A few collinear magnetic orders are tried wherever a moment survives, and the relaxation keeps the starting symmetry unless such an order lowers it. All this is at 0 K, for perfectly ordered crystals, without zero-point energy, spin–orbit coupling or a Hubbard U. VASP gives the energies, forces and stresses, and our own optimiser moves the atoms and the cell, with the stress corrected for the finite cutoff."}, "values": {"volume_Å3_per_atom": 42.86, "density_g_per_cm3": 4.93, "formation_energy_eV_per_atom": -0.95, "band_gap_eV": 0.0, "magnetic_order": "none"}, "structure": {"cell": {"a": 11.556}, "sites": [["Cs", "8c", 0.25, 0.25, 0.25], ["Sn", "4a", 0, 0, 0], ["I", "24e", 0.2495, 0, 0]], "relaxed_in": "vdW-DF-cx", "starting_structure": "a measured one from the Crystallography Open Database", "before_relaxation": {"space_group": "Fm-3m", "cell": {"a": 11.628}, "sites": [["Cs", "8c", 0.25, 0.25, 0.25], ["Sn", "4a", 0, 0, 0], ["I", "24e", 0.2454, 0, 0]]}}, "measured": ["Measured at an unlisted temperature: a = 11.628 Å (Stoumpos et al., Inorganic Chemistry, 2013; COD 4335642). The relaxed volume is 1.9% smaller. In the measured cell, the relaxed fractional coordinates put every atom within 0.05 Å of its measured place."], "notes_on_the_results": {"notes": ["Relaxed Cs₂SnI₆: space group Fm-3m, 9 atoms in the primitive cell, 42.86 Å³ per atom, 4.93 g/cm³", "Neighbours: Cs has 12 I at 4.09 Å [CsI₁₂ cuboctahedron]. Sn has 6 I at 2.88 Å [SnI₆ octahedron]. I has 1 Sn at 2.88 Å and 4 Cs at 4.09 Å.", "Formation energy: −0.950 eV per atom, from bcc Cs (space group Im-3m), white Sn (space group I4_1/amd; vdW-DF-cx puts this form 56 meV per atom lower than grey Sn) and solid I₂ (space group Cmce).", "Magnetism: no moments survive from a start with parallel spins.", "Band gap (vdW-DF-cx): none, or under 0.05 eV, as the valence and conduction bands touch or nearly do. The density of states at the Fermi level, averaged over about 0.1 eV, is 0.06 per eV per atom."]}, "run_times": {"this_calculation": ["VASP, vdW-DF-cx single point (9 atoms, 16 k-points, spin-polarised, light settings): 46 s on 16 vCPUs (AMD EPYC).", "The learned potential PET-OMat, finite-difference Hessian to precondition DFT's relaxation, 2 runs (9 atoms): 10 to 11 s each on 4 vCPUs (Intel Xeon).", "VASP, vdW-DF-cx relaxation, 2 runs (9 atoms): 3.0 min (5×5×5 k-mesh, 3 steps) and 4.5 min (4×4×4 k-mesh, 5 steps) on 16 vCPUs (AMD EPYC).", "VASP, vdW-DF-cx single point with band energies (9 atoms, 5×5×5 k-mesh, bands at 75 k-points): 1.8 min on 16 vCPUs (AMD EPYC).", "Together these used 2.7 vCPU-hours."]}}